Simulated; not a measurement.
{"formula": "ErNi9In2", "space_group": "P4/mbm", "property": "orbital make-up of the electronic states", "method": {"name": "r²SCAN, with Löwdin's projections of the states", "program": "our DFT code", "known_error": "In our tests on 61 crystals, our DFT code and VASP agreed within 0.05 eV on a centre and 1 point on a share nine times in ten, but another choice of orbitals often changes a share by 10 to 60% of itself, and typically moves a centre by 0.1 eV, or by 0.3 for an early metal's d and 0.7 for a metal's p."}, "notes": ["Our DFT code projects the states on free atoms' orbitals, made orthogonal by Löwdin's method, and our own script averages over energy, so counts and shares are approximate.", "A shell's centre is the mean energy of the middle 80% of its filled states, over all its element's atoms, and its marks are the means around their 10% and 90% points. Its count includes its share of the bonds, so a formally empty shell has one too.", "Energies are from the Fermi level, and states are counted down to −12 eV, or −17 for Er 5d, In 5s and In 5p. A shell may have gaps between its marks, so its centre is a mean and needn't be a level. Weight in a distant band can pull a mark far out, and the centre too.", "Densities of states are of both spins, and are converged to about 5%, except beside narrow peaks and in dips. Those at the Fermi level are averaged over about 0.1 eV, so beside a steep edge they take in its tail.", "The rest of the states lies in shells that aren't named, such as most elements' outer s, or in no orbital, as between the atoms. Most metals' empty p shells aren't projected on, so their neighbours' counts and shares take in part of that weight.", "The d shell of Er is wide enough to take in part of the neighbours' states, so its weight in the filled states and at the Fermi level can be too high.", "These states are calculated without spin–orbit coupling, which would split In 5p.", "The remaining notes are on the crystal's structure and ground state.", "Er is calculated as trivalent, with its 4f electrons held in the core, so their moment and levels are left out. Its PAW file is pslibrary's, regenerated with an added f projector that was set by agreement with VASP.", "r²SCAN can give a metal moments that are too large, or that the real one lacks, and can choose the wrong order."], "structure": {"cell": {"a": 8.126, "c": 4.827}, "sites": [["Er", "2a", 0, 0, 0], ["Ni", "2c", 0, 0.5, 0.5], ["Ni", "8j", 0.0637, 0.2054, 0.5], ["Ni", "8k", 0.1764, 0.6764, 0.2516], ["In", "4g", 0.3751, 0.8751, 0]], "relaxed_in": "r²SCAN", "starting_structure": "a calculated one from the Materials Project"}, "values": {"filled_shells": {"Er 5d": {"electrons_per_atom": 2.3, "centre_eV": -2.86, "lower_mark_eV": -5.9, "upper_mark_eV": -0.8}, "Ni 3d": {"electrons_per_atom": 8.8, "centre_eV": -2.13, "lower_mark_eV": -3.8, "upper_mark_eV": -0.7}, "In 5s": {"electrons_per_atom": 1.2, "centre_eV": -6.85, "lower_mark_eV": -9.3, "upper_mark_eV": -2.4}, "In 5p": {"electrons_per_atom": 2.5, "centre_eV": -4.04, "lower_mark_eV": -7.1, "upper_mark_eV": -1.2}}, "states_at_the_fermi_level_per_eV_per_atom": 0.77, "mean_states_per_eV_per_atom_in_ranges_from_the_fermi_level": {"−1.5 to 0 eV": 1.61, "−0.3 to 0 eV": 0.75, "0 to 0.3 eV": 0.97, "0 to 1.5 eV": 0.61}, "shares_at_the_fermi_level_percent": {"Ni 3d": 80, "In 5p": 5, "Er 5d": 3, "In 5s": 1, "the rest": 10}, "states_at_the_fermi_level_per_eV_per_atom_of_its_element": {"Er 5d": 0.29, "Ni 3d": 0.83, "In 5s": 0.06, "In 5p": 0.24}}, "ground_state": {"method": "r²SCAN", "program": "our DFT code", "energy_above_hull_meV_per_atom": 17, "magnetic_order_without_4f_moments": "antiferromagnetic"}, "notes_on_the_results": {"notes": ["Within 1.5 eV of the Fermi level the density of states, per eV and atom and averaged over about 0.1 eV, is highest (2.39) at −1.10 eV. Within 1.5 eV of the Fermi level it is lowest (0.28) at the upper end of that range."]}, "run_times": {"this_property": ["Our DFT code, r²SCAN single point with density of states (48 atoms, 100 k-points, 448-point k-mesh for the density of states, spin-polarised): 7.2 min on 16 vCPUs (AMD EPYC)."]}}